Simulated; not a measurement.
{"formula": "C10H10N4O2S2", "space_group": "P-1", "property": "refractive index and optical absorption", "method": {"name": "r²SCAN+rVV10 by independent particles, moved to HSE06's gap, without excitons, local fields, phonons or spin–orbit coupling", "program": "dft", "known_error": "In our tests on three crystals of molecules or rare-gas atoms the refractive index was 6 to 9% too high, partly because their relaxed cells are denser than the measured ones."}, "notes": ["Local fields, which are strong in a molecule or a molecular ion, would lower the index most along its bonds, and can halve the birefringence, though they hardly changed a carbonate's.", "The onsets rest on HSE06's gap, which is too narrow in such crystals, and leave out excitons, which lower a real edge and so take back much of that error, or reverse it. In our two tests, that gap lay 0.3 and 0.4 eV above the measured edge of absorption.", "Coordinates of k are in the reciprocal axes of the conventional cell.", "The remaining notes are on the crystal's structure and ground state.", "In a crystal of molecules, the gap in r²SCAN+rVV10 was typically 35 to 45% narrower than by G₀W₀ in our tests."], "values": {"refractive_index_at_long_wavelengths": 1.79, "electronic_permittivity": 3.2, "refractive_index_at_589_nm": 1.83, "refractive_index_at_589_nm_by_polarisation": {"at 19° from a": 1.72, "at 49° from c": 1.84, "at 26° from b": 1.93}, "birefringence_at_long_wavelengths": 0.183, "birefringence_at_589_nm": 0.205, "abbe_number": 25, "onset_of_direct_absorption_at_1_per_μm_eV": 4.13, "onset_above_band_gap_eV": 0.18, "onset_of_direct_absorption_at_10_per_μm_eV": 4.74, "direct_absorption_at_589_nm_per_μm": 0, "efficiency_of_an_ideal_solar_cell_0.5_μm_thick_by_direct_absorption_percent": 0.0}, "structure": {"cell": {"a": 6.908, "b": 8.23, "c": 10.885, "alpha": 74.77, "beta": 80.57, "gamma": 86.23}, "sites": [["C", "2i", 0.1366, 0.1625, 0.3547], ["C", "2i", 0.1568, 0.0129, 0.1762], ["C", "2i", 0.1731, 0.8389, 0.2043], ["C", "2i", 0.2105, 0.1163, 0.0516], ["C", "2i", 0.2447, 0.7622, 0.1061], ["C", "2i", 0.2479, 0.4155, 0.8597], ["C", "2i", 0.2777, 0.0364, 0.9537], ["C", "2i", 0.2936, 0.8618, 0.9812], ["C", "2i", 0.2927, 0.431, 0.4809], ["C", "2i", 0.363, 0.2496, 0.5028], ["H", "2i", 0.1295, 0.7655, 0.3022], ["H", "2i", 0.1098, 0.5728, 0.5579], ["H", "2i", 0.1461, 0.3697, 0.8106], ["H", "2i", 0.2599, 0.6262, 0.1271], ["H", "2i", 0.2292, 0.5517, 0.8427], ["H", "2i", 0.2718, 0.1668, 0.5828], ["H", "2i", 0.3193, 0.1099, 0.8556], ["H", "2i", 0.3468, 0.8035, 0.9033], ["H", "2i", 0.399, 0.3852, 0.8241], ["H", "2i", 0.5138, 0.242, 0.5226], ["O", "2i", 0.1553, 0.4533, 0.5761], ["O", "2i", 0.3559, 0.543, 0.3889], ["N", "2i", 0.0148, 0.7809, 0.5739], ["N", "2i", 0.064, 0.0885, 0.2755], ["N", "2i", 0.1351, 0.9005, 0.7003], ["N", "2i", 0.1782, 0.8238, 0.611], ["S", "2i", 0.1876, 0.3345, 0.0309], ["S", "2i", 0.3834, 0.1721, 0.3604]], "relaxed_in": "r²SCAN+rVV10", "starting_structure": "a measured one from the Crystallography Open Database"}, "ground_state": {"method": "r²SCAN+rVV10", "program": "dft", "energy_above_hull_meV_per_atom": 277, "magnetic_order": "none"}, "notes_on_the_results": {"notes": ["Every transition is moved up by 0.91 eV, which makes the least direct gap 4.03 eV, as in HSE06. The band gap in HSE06 is 3.96 eV, and without phonons nothing is absorbed between the two.", "The transition across r²SCAN+rVV10's least direct gap, at the zone-boundary point k = (0, 0, 0.5), is forbidden or nearly so: its Kane energy 2|p|²/m is under 0.01 eV. The first transition at that point whose mean Kane energy is 1 eV or more lies 0.85 eV higher.", "Some polarisation reaches 1 per μm at 4.07 eV, and at 4.83 eV all of them do, a spread of 0.75 eV. The first polarisation lies at 25° from b and the last at 16° from a, 86° apart.", "Up to 11 eV, the mean ε₂, smoothed by 0.1 eV, has 5 peaks, of which the lowest in energy and the most prominent are 2.8 at 5.2 eV, 3.4 at 6.1 eV, 2.2 at 8.0 eV and 2.4 at 9.0 eV.", "The remaining notes are on the crystal's structure and ground state.", "Its volume ends 6% smaller than in the measured structure from which it began. The calculation leaves out thermal and zero-point expansion."]}, "run_times": {"this_property": ["HSE06 single point with band energies (56 atoms, 12 k-points, bands at 6 k-points): 38 s on 16 vCPUs (Intel Xeon).", "r²SCAN+rVV10 single point with independent-particle optics (56 atoms, 36 k-points, 234 bands, k·p interpolation between the k-points): 53 s on 16 vCPUs (Intel Xeon).", "r²SCAN+rVV10 single point with independent-particle optics (56 atoms, 36 k-points, 1 k-point for the optics, 80 empty bands): 45 s on 16 vCPUs (Intel Xeon).", "Together these used 36 vCPU-minutes."]}}